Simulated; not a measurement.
{"formula": "Ga7AlSb8", "space_group": "F-43m", "property": "orbital make-up of the electronic states", "method": {"name": "r²SCAN+rVV10, with Löwdin's projections of the states", "program": "our DFT code", "known_error": "In our tests on 61 crystals, our DFT code and VASP agreed within 0.05 eV on a centre and 1 point on a share nine times in ten, but another choice of orbitals often changes a share by 10 to 60% of itself, and typically moves a centre by 0.1 eV, or by 0.3 for an early metal's d and 0.7 for a metal's p."}, "notes": ["Our DFT code projects the states on free atoms' orbitals, made orthogonal by Löwdin's method, and our own script averages over energy, so counts and shares are approximate.", "A shell's centre is the mean energy of the middle 80% of its filled states, over all its element's atoms, and its marks are the means around their 10% and 90% points. Its count includes its share of the bonds, so a formally empty shell has one too.", "Energies are from the valence-band top, and states are counted down to −17 eV. A shell may have gaps between its marks, so its centre is a mean and needn't be a level. Weight in a distant band can pull a mark far out, and the centre too.", "The shares of the highest filled and the lowest empty state are means over any states that are degenerate with them. Those within 0.3 eV can differ, since a flatter band nearby can outweigh that state.", "The rest of the states lies in shells that aren't named, such as most elements' outer s, or in no orbital, as between the atoms.", "These states are calculated without spin–orbit coupling, which would split Sb 5p.", "The remaining notes are on the crystal's structure and ground state.", "Without spin–orbit coupling, a narrow gap in r²SCAN+rVV10 of a compound of Sb, Te, Hg or Tl can be too wide as well as too narrow.", "With spin–orbit coupling a gap in r²SCAN+rVV10 is usually too narrow, so it needn't be nearer the real one than the gap without."], "structure": {"cell": {"a": 12.222}, "sites": [["Ga", "4a", 0, 0, 0], ["Ga", "24g", 0.0002, 0.25, 0.25], ["Al", "4b", 0.5, 0.5, 0.5], ["Sb", "16e", 0.3746, 0.3746, 0.3746], ["Sb", "16e", 0.875, 0.875, 0.875]], "relaxed_in": "r²SCAN+rVV10", "starting_structure": "an ordered model of a disordered alloy, made by putting other elements into a structure from the Materials Project or the Crystallography Open Database and relaxing it with the learned potential PET-OMat"}, "values": {"filled_shells": {"Ga 4s": {"electrons_per_atom": 1.1, "centre_eV": -7.0, "lower_mark_eV": -10.8, "upper_mark_eV": -3.8}, "Ga 4p": {"electrons_per_atom": 2.0, "centre_eV": null, "lower_mark_eV": null, "upper_mark_eV": -1.3}, "Al 3p": {"electrons_per_atom": 1.9, "centre_eV": null, "lower_mark_eV": null, "upper_mark_eV": -1.3}, "Sb 5s": {"electrons_per_atom": 1.4, "centre_eV": -9.67, "lower_mark_eV": -11.1, "upper_mark_eV": -5.5}, "Sb 5p": {"electrons_per_atom": 3.4, "centre_eV": -2.99, "lower_mark_eV": -6.4, "upper_mark_eV": -1.1}}, "shares_within_0.3_eV_of_the_valence_band_top_percent": {"Sb 5p": 76, "Ga 4p": 20, "Al 3p": 2, "the rest": 2}, "shares_within_0.3_eV_of_the_conduction_band_bottom_percent": {"Ga 4s": 38, "Sb 5s": 24, "Sb 5p": 16, "Ga 4p": 15, "Al 3p": 3, "the rest": 4}, "shares_of_the_highest_filled_state_percent": {"Sb 5p": 80, "Ga 4p": 17, "Al 3p": 1, "the rest": 2}, "shares_of_the_lowest_empty_state_percent": {"Ga 4s": 54, "Sb 5s": 37, "Ga 4p": 4, "Sb 5p": 3, "the rest": 1}}, "ground_state": {"method": "r²SCAN+rVV10", "program": "our DFT code", "energy_above_hull_meV_per_atom": 1, "magnetic_order": "none"}, "notes_on_the_results": {"notes": ["Part of Ga 4p lies far down, among the s bands, which pull its lower mark down to −10.0 eV, and can pull its centre too, which comes out at −3.85 eV, so neither is given as a value.", "Part of Al 3p lies far down, among the s bands, which pull its lower mark down to −10.1 eV, and can pull its centre too, which comes out at −3.95 eV, so neither is given as a value."]}, "run_times": {"this_property": ["Our DFT code, r²SCAN+rVV10 single point with density of states (16 atoms, 4×4×4 k-mesh, 8×8×8 k-mesh for the density of states): 38 s on 16 vCPUs (Intel Xeon)."]}}